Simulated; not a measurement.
{"formula": "TlCrGeS3", "space_group": "P2_1/m", "property": "band gap", "method": {"name": "HSE06, without phonons or spin–orbit coupling", "program": "dft", "known_error": "In our tests on 44 magnetic insulators of 3d metals, HSE06 missed the measured gap, mostly an edge of absorption, by 0.7 eV on average, and was usually too wide."}, "notes": ["The least direct gap is taken within one spin.", "HSE06's band edges were sought on its k-mesh, at points where the ground state's bands lie at or near their edges, and where its own levels pointed to a narrower gap. So a place that symmetry doesn't fix is usually taken from those bands, and is only rough.", "HSE06 can open a false gap in a magnetic chalcogenide, pnictide or intermetallic compound of V, Cr, Fe, Co or Ni that is really a metal, or make a real gap far too wide: in one of our tests three times the measured one.", "HSE06 with spin–orbit coupling isn't set up here for magnets.", "Spin–orbit coupling, which is left out, may change this gap.", "Coordinates of k are in the reciprocal axes of the conventional cell.", "The remaining notes are on the crystal's structure and ground state.", "r²SCAN can choose the wrong magnetic order, or give one to a crystal that really has none."], "structure": {"cell": {"a": 8.031, "b": 3.601, "c": 10.035, "beta": 109.81}, "sites": [["Tl", "2e", 0.2247, 0.25, 0.2531], ["Cr", "2e", 0.627, 0.25, 0.1518], ["Ge", "2e", 0.1444, 0.25, 0.5586], ["S", "2e", 0.1523, 0.25, 0.7918], ["S", "2e", 0.5902, 0.25, 0.9059], ["S", "2e", 0.6436, 0.25, 0.4012]], "relaxed_in": "r²SCAN", "starting_structure": "a calculated one from the Open Quantum Materials Database"}, "values": {"band_gap_eV": 0.67, "gap_type": "indirect", "valence_top_at": "near k = (0.49, 0.12, 0.01)", "conduction_bottom_at": "near k = (0.23, 0.46, 0.01)", "least_direct_gap_eV": 1.12, "least_direct_gap_at": "near k = (0.47, 0.13, −0.03)", "band_gap_with_spin_orbit_eV": null}, "ground_state": {"method": "r²SCAN", "program": "dft", "energy_above_hull_meV_per_atom": 29, "band_gap_eV": 0.34, "band_gap_with_spin_orbit_eV": 0.23, "magnetic_order": "ferromagnetic"}, "notes_on_the_results": {"notes": ["Both edges belong to the majority spin."]}, "run_times": {"this_property": ["HSE06 single point with band energies, 2 runs (12 atoms, 30 k-points, bands at 10 k-points, spin-polarised): 41 to 67 s each on 16 vCPUs (Intel Xeon).", "PBEsol+U single point, 6 runs (12 atoms, 12 k-points, spin-polarised): 10 to 18 s each on 4 vCPUs (Intel Xeon), summing to 81 s.", "PBEsol+U search for the lowest filling of the orbitals (12 atoms, 12 k-points, spin-polarised, light settings): 10 s on 4 vCPUs (Intel Xeon).", "Together these used 35 vCPU-minutes."]}}